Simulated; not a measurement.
{"formula": "Ti2Rh2Sn", "space_group": "P4/mbm", "property": "plasma frequency and Fermi velocity", "method": {"name": "r²SCAN", "program": "The DFT code and BoltzTraP2 26.3.1", "known_error": "In our tests on 28 metals, its plasma frequencies missed the measured ones by 13% in the median and were mostly too high, most of all in the magnets Fe and FeSn, at 1.7 and 2.6 times the measured."}, "notes": ["BoltzTraP2 interpolated the bands from 825 irreducible k-points. The sums over the Fermi surface are at 300 K, without spin–orbit coupling. The plasma frequency is Drude's, unscreened. All electrons are taken to have one mean free path λ, which isn't calculated. Correlations that make electrons heavier are left out."], "values": {"plasma_frequency_eV": 2.59, "rms_fermi_velocity_1e5_m_per_s": 4.25, "resistivity_times_mean_free_path_1e-16_ohm_m2": 33.4, "lowest_plasma_frequency_eV": 2.36, "highest_plasma_frequency_eV": 3.0, "resistivity_times_mean_free_path_along_best_axis_1e-16_ohm_m2": 26.3, "resistivity_times_mean_free_path_along_worst_axis_1e-16_ohm_m2": 38.6}, "structure": {"cell": {"a": 7.362, "c": 3.008}, "sites": [["Ti", "4g", 0.1624, 0.6624, 0], ["Rh", "4h", 0.368, 0.868, 0.5], ["Sn", "2b", 0, 0, 0.5]], "relaxed_in": "r²SCAN", "starting_structure": "a calculated one from the Open Quantum Materials Database"}, "ground_state": {"method": "r²SCAN", "program": "dft", "energy_above_hull_meV_per_atom": 57, "magnetic_order": "none"}, "notes_on_the_results": {"notes": ["The plasma frequency is 2.36 eV in the ab plane and 3.00 along c, with a root mean square of 2.59. On their own k-mesh, these sums have 0.23 states per eV and atom at the Fermi level.", "The resistivity times λ is 38.6 × 10⁻¹⁶ Ω m² in the ab plane and 26.3 along c, with a harmonic mean of 33.4."]}, "run_times": {"this_property": ["r²SCAN single point with band energies (10 atoms, 256 k-points, bands at 60 k-points): 15 s on 4 vCPUs (AMD EPYC).", "r²SCAN single point with band energies, 6 runs (10 atoms, 256 k-points): from 9 s (bands at 140 k-points) to 19 s (bands at 825 k-points) on 16 vCPUs (AMD EPYC), summing to 85 s.", "BoltzTraP2, band interpolation and Boltzmann transport, 4 runs (10 atoms, 7 bands): from 3 s (140 irreducible k-points) to 7 s (825 irreducible k-points) on 4 vCPUs (AMD EPYC), summing to 18 s.", "Together these used 25 vCPU-minutes."]}}